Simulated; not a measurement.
{"property": "capture of carriers at a defect's level", "host": "Hf₀.₅Zr₀.₅O₂ in hafnia's polar orthorhombic form, with Hf and Zr in alternate (001) planes", "formula": "HfZrO4", "space_group": "Pc", "defect": "N on a site of O next to Sr on a site of Hf", "symbol": "N_O–Sr_Hf", "level": "(0/-1)", "lies_on": "site 2 of O's 4 kinds (2 Hf and 1 Zr at a mean 2.11 Å in the crystal)", "series": ["Capture at the levels of N_O–Sr_Hf in Hf₀.₅Zr₀.₅O₂ in hafnia's polar orthorhombic form, with Hf and Zr in alternate (001) planes", "Capture at the (0/-1) level of N_O in Hf₀.₅Zr₀.₅O₂ in hafnia's polar orthorhombic form, with Hf and Zr in alternate (001) planes, alone and with a neighbouring defect", "Capture at the (0/-1) level of Sr_Hf in Hf₀.₅Zr₀.₅O₂ in hafnia's polar orthorhombic form, with Hf and Zr in alternate (001) planes, alone and with a neighbouring defect"], "method": "Every value is calculated by DFT, and not measured, in our plane-wave PAW DFT code. Each is under its method's name: the screened hybrid HSE06; DD-r²SCAN, which is r²SCAN with a share of 1/ε∞ = 0.205 of unscreened exact exchange; the middle-range hybrid HISS; or plain r²SCAN, whose gap is too narrow. The cell has 144 sites, on r²SCAN's lattice, with one mean-value k-point and smooth cutoffs centred on 510 eV (HSE06 and HISS) and 540 eV (DD-r²SCAN and r²SCAN). Each charge's start came from a search of many sites, shapes and spins in r²SCAN and HSE06, on an earlier build. HSE06 relaxed those starts. To find two states that a downhill path joins, one charge's structure is then given the other charge and relaxed. Each method relaxed both states at those spins, and followed each along the line through the minima, with closed shells kept unpolarised. Lower electronic states were searched for at both minima's structures, and not at the other points. The points take a looser SCF tolerance than the default, which moved a test's energy by under 0.2 meV. Where the carrier leaves its orbital on the defect, the difference of the two curves is extended as a straight line. Levels have Kumagai and Oba's correction (Phys. Rev. B 89, 195205), and count from that method's own band edges. The ions beyond the cell are added, as a second vibration that a point charge displaces, to the relaxation energies, Huang–Rhys factors, light, barriers and cross-sections. Cross-sections follow Alkauskas, Yan and Van de Walle (Phys. Rev. B 90, 075202), on each method's anharmonic curves. All take HSE06's electron–phonon coupling with the bands within 26 meV of the edge, uncorrected for the cell's charge, and a point charge's Sommerfeld factor at HSE06's harmonic mean mass. That analysis is by our own code. There is no spin–orbit coupling, dispersion term, vibrational entropy or narrowing of the gap by vibrations.", "lab_check": {"result": "This kind missed most of the marks that were set before it was compared with measurements. Only its levels passed. The figures are HSE06's, mostly for Si, Ge and GaN, and no gate oxide or silicon nitride was checked.", "levels": "Passed in HSE06 and DD-r²SCAN, and missed in the other two. 55 of 57 were found, and missed by 0.13 eV on average (10% of the gap), and by up to 0.67. DD-r²SCAN's missed by 0.13, HISS's by 0.18 and r²SCAN's by 0.28. Differences within a host missed by 0.14 eV, which is 90% of their mean size, though those over 0.2 eV had the right sign in 93% of pairs. The only three in oxides (Ga₂O₃ and ZnO) were all about 0.4 eV too shallow (34 to 71% of their depth). HSE06's gaps of GaN and AlN are 8% too narrow, and the other hybrids' 5 to 16% too wide. Oxides' gaps may be further off.", "relaxation_energies": "Missed. 20 were too large by 0.17 eV on average (53% of the measured mean), as an offset and not a factor, and the other hybrids' were larger still. In GaN about 0.07 eV of that comes from how the measured ones are defined. Changes within a host were good to 28%, and those over 0.1 eV had the right sign in 96% of pairs. Ten phonon energies were 37% too low, largely as they leave out the ions beyond the cell.", "light": "Missed. All 16 energies were too low, by 0.45 eV on average (17%; DD-r²SCAN's missed by 12% and HISS's by 11%) and by up to 1.3 in ZnO, though changes over 0.2 eV within a host all had the right sign. Ten widths in GaN were within 11% on average, but their order was unreliable.", "cross_sections": "Missed badly. 30 of 44 got a value. The 16 that release under three times their relaxation energy were off by a median factor of 10, and by up to 10⁵. The other 14 were off by a median factor of about 6,000, and by up to 10¹⁰ or more, nearly all too low, as were all 7 at attractive centres.", "barriers": "Missed. The cross-sections' own had a value for only 11, which missed by 0.02 eV on average, or as much as their size. Of the 16 classical barriers on the curves, 8 were under 0.1 eV, and the rest were 0.12 to 2.3 eV. So a high barrier or a small cross-section here doesn't show that the real capture is slow."}, "known_error": "A random sample, of 69 levels of 25 defects, was repeated in HSE06 in a cell about twice as large, at one k-point. In gaps over 2 eV the levels moved by 0.3% of the gap on average, the relaxation energies by 1.5% of their mean and the barriers by 5% of theirs. In narrower gaps those were 1.3%, 7% and 27%, the last mostly in a few cases. Cross-sections typically moved under twofold, but at worst by over 10⁵ (in Ge). By the later, fuller set of those repeats, about one in nine distances between the minima, and one in seven Huang–Rhys factors, moved by 10% or more. Searching 26 crossings in all coordinates changed their barriers by about 20% of their mean, and lowered 5 by over 0.1 eV. In a small cell, VASP's HSE06 repeated 172 sums of the two relaxation energies to 0.3% of their mean in the wider gaps, and to 0.5% in the narrower. In one more it ended in another electronic state, and was 55% higher. A barrier that rests on an extended curve is rough. Searching 61 defects again, with three times the random moves, found a lower state at 7 of their 183 stable charges (4%).", "definitions": "Q is the mass-weighted distance along the straight line from the higher charge's minimum (x = 0) to the lower's (x = 1). A charge's relaxation energy is its energy at the other's structure above its own minimum. Its phonon energy is from the cell's curvature along Q about that minimum, and its Huang–Rhys factor counts the phonons in its relaxation. A barrier on the curves is the least classical energy at which the two states meet, with the carrier at its band's edge. Tunnelling or a crossing off the line can make a real activation energy far lower, and a repulsive centre's field adds to it. Marcus's is (released − λ)²/4λ, for the mean relaxation energy λ, where the two are within twofold. A capture is inverted if it releases more than the final charge's relaxation energy. Light's energies are vertical ones, between the level and that band's edge. They're given where they lie in the gap and both charges keep the carrier on the defect, and don't show that it glows. A width is at half height, for a Gaussian. It takes one vibration along the line for all those in the cell, and so is narrower than they would give wherever soft and stiff ones both take part. A cross-section is for direct capture by many phonons alone, into one final structure, and is the coefficient over √(3kT/m), with the density-of-states mass. It leaves out capture through excited or hydrogen-like states, other vibrations, Auger capture and light, so a real one can be far larger. The carrier is taken to be in its band, though many oxides trap holes by themselves. A host's atom between the sites, with an empty site beside it, has sometimes just swung aside by about 1 Å, with its bonds whole. A small v is a vacancy.", "notes_with_values_in_HSE06_unless_they_name_another_method": ["In this host HSE06 traps a hole with no defect, about 0.35 eV from its band's edge. So a defect binds one only by as much as its level is deeper than that.", "Some of these results are doubtful; see the notes after them."], "band_gap_eV": {"HSE06": 5.62, "DD-r²SCAN": 6.33, "HISS": 6.49, "r²SCAN": 4.47}, "level_above_valence_band_eV": {"HSE06": 2.26, "DD-r²SCAN": 2.64, "HISS": 2.89, "r²SCAN": 1.43}, "distance_between_the_minima_u½Å": {"HSE06": 4.98, "DD-r²SCAN": 5.02, "HISS": 4.98, "r²SCAN": 5.13}, "longest_move_of_an_atom_Å": {"HSE06": 0.33, "DD-r²SCAN": 0.33, "HISS": 0.33, "r²SCAN": 0.35}, "part_of_each_relaxation_energy_from_ions_beyond_the_cell_eV": 0.29, "states": [{"charge": 0, "net_spin_μB": 1, "structure_in_HSE06": "One N lies 0.95 Å from a 3-fold site of O, with 1 O at 1.37 Å, 1 Hf at 2.17 Å, 1 Zr at 2.18 Å and 1 Sr at 2.71 Å. One Sr lies on a 7-fold site of Hf, with 7 O at 2.34 to 2.92 Å and 1 N at 2.71 Å. Those two atoms are 2.71 Å apart. Of the host's other atoms, these have drawn together: Hf–O from 3.28 to 2.28 Å.", "relaxation_energy_eV": {"HSE06": 1.4, "DD-r²SCAN": 1.43, "HISS": 1.52, "r²SCAN": 1.23}, "phonon_energy_meV": {"HSE06": 23, "DD-r²SCAN": 23, "HISS": 24, "r²SCAN": 21}, "Huang_Rhys_factor": {"HSE06": 52.0, "DD-r²SCAN": 53.0, "HISS": 55.0, "r²SCAN": 47.0}}, {"charge": -1, "net_spin_μB": 0, "structure_in_HSE06": "One N lies 0.82 Å from a 3-fold site of O, with 1 O at 1.52 Å, 2 Hf at 2.08 to 2.79 Å, 1 Zr at 2.12 Å and 1 Sr at 2.50 Å. One Sr lies 0.31 Å from a 7-fold site of Hf, with 7 O at 2.34 to 3.00 Å and 1 N at 2.50 Å. Those two atoms are 2.50 Å apart.", "relaxation_energy_eV": {"HSE06": 1.36, "DD-r²SCAN": 1.4, "HISS": 1.44, "r²SCAN": 1.29}, "phonon_energy_meV": {"HSE06": 21, "DD-r²SCAN": 21, "HISS": 22, "r²SCAN": 20}, "Huang_Rhys_factor": {"HSE06": 55.0, "DD-r²SCAN": 56.0, "HISS": 57.0, "r²SCAN": 54.0}}], "electron_capture": {"reaction": "N_O–Sr_Hf(0) + e⁻ → N_O–Sr_Hf(-1)", "centre": "neutral", "energy_released_eV": {"HSE06": 3.36, "DD-r²SCAN": 3.69, "HISS": 3.61, "r²SCAN": 3.04}, "Marcus's_barrier_eV": {"HSE06": 0.71, "DD-r²SCAN": 0.91, "HISS": 0.76, "r²SCAN": 0.63}, "emitted_light_eV": {"HSE06": 2.0, "DD-r²SCAN": 2.29, "HISS": 2.16, "r²SCAN": 1.75}, "its_width_at_0_K_eV": {"HSE06": 0.48, "DD-r²SCAN": 0.48, "HISS": 0.49, "r²SCAN": 0.46}, "absorbed_light_that_frees_the_carrier_eV": {"HSE06": 4.77, "DD-r²SCAN": 5.12, "HISS": 5.13, "r²SCAN": 4.27}, "direct_multiphonon_cross_section_at_300_K_cm²": {"HSE06": "under 1e-24", "DD-r²SCAN": "under 1e-24", "HISS": "under 1e-24", "r²SCAN": 6.7e-24}, "in_HSE06": {"coupling_eV_per_u½Å": 0.0038, "coupling_taken_at": "N_O–Sr_Hf(-1)", "Sommerfeld_factor_at_300_K": 1.0}}, "hole_capture": {"reaction": "N_O–Sr_Hf(-1) + h⁺ → N_O–Sr_Hf(0)", "centre": "attractive", "energy_released_eV": {"HSE06": 2.26, "DD-r²SCAN": 2.64, "HISS": 2.89, "r²SCAN": 1.43}, "barrier_rests_on_an_extended_curve_in": "DD-r²SCAN and r²SCAN", "barrier_on_the_curves_eV": {"r²SCAN": 0.01}, "Marcus's_barrier_eV": {"HSE06": 0.14, "DD-r²SCAN": 0.27, "HISS": 0.33, "r²SCAN": 0.01}, "emitted_light_eV": {"HSE06": 0.85, "DD-r²SCAN": 1.21, "HISS": 1.37, "r²SCAN": 0.2}, "its_width_at_0_K_eV": {"HSE06": 0.48, "DD-r²SCAN": 0.48, "HISS": 0.5}, "absorbed_light_that_frees_the_carrier_eV": {"HSE06": 3.61, "DD-r²SCAN": 4.04, "HISS": 4.33, "r²SCAN": 2.72}, "doubts_on_the_cross_section": "With the coupling at N_O–Sr_Hf(-1) instead, HSE06 gives 1.7e-16 cm². An attractive centre often captures much faster through its hydrogen-like states. A value over 1.7e-14 cm² passes what s-wave scattering allows at 300 K, so it only shows that the capture is very fast.", "direct_multiphonon_cross_section_at_300_K_cm²": {"HSE06": 2.2e-15, "DD-r²SCAN": 2.9e-17, "HISS": 6.5e-18, "r²SCAN": 2e-13}, "its_range_among_the_hybrids_in_decades": 2.5, "in_HSE06": {"coupling_eV_per_u½Å": 0.018, "coupling_taken_at": "N_O–Sr_Hf(0)", "Sommerfeld_factor_at_300_K": 9.0, "coefficient_at_300_K_cm³_per_s": 1.6e-08, "cross_section_cm²": {"150 K": 1.3e-15, "450 K": 3.8e-15}, "its_activation_energy_near_300_K_eV": 0.03}}, "agreement_between_methods": {"the_level_lies": {"in the gap's lower half": "HSE06, DD-r²SCAN, HISS and r²SCAN"}, "the_lower_barrier_on_the_curves_is": {"the hole's": "HSE06, DD-r²SCAN, HISS and r²SCAN"}, "the_electron's_capture_is": {"inverted": "HSE06, DD-r²SCAN, HISS and r²SCAN"}, "the_hole's_capture_is": {"inverted": "HSE06, DD-r²SCAN, HISS and r²SCAN"}, "range_of_λ_among_the_hybrids_as_percent_of_its_mean": 7}, "atoms_in_HSE06": {"orbital_that_takes_the_carrier": "By Löwdin's projections at x = 0.5 and one k-point, which can make like atoms differ, it has 65% on N1 (mostly p) and 12% on O1 (mostly p), and 1% on the half of the atoms that is furthest from the defect.", "bonds_and_near_distances_that_change_most_Å_from_0_to_-1": ["Hf1–O11 2.278 → 2.816", "Hf1–O1 2.633 → 2.275", "N1–Sr1 2.706 → 2.499", "Hf2–N1 2.993 → 2.790", "O1–N1 1.370 → 1.518", "O1–Hf2 2.368 → 2.254"], "columns": "atom | place at x = 0, in Å from the defect's middle | move to x = 1, in Å | moments at x = 0 and 1, in μB | Bader charges likewise", "nearest_atoms": ["N1 | -0.56 1.15 -0.43 | 0.29 -0.03 0.15 | 0.64 0.00 | -0.54 -0.99", "Sr1 | 0.56 -1.15 0.43 | 0.00 0.02 0.00 | 0.01 0.00 | 1.61 1.60", "O1 | -0.78 2.45 -0.82 | -0.01 0.03 0.10 | 0.17 0.00 | -0.90 -1.03", "Hf1 | -2.34 1.10 0.82 | 0.19 0.13 -0.21 | 0.02 0.00 | 2.71 2.71", "Zr1 | 0.52 1.37 -2.32 | -0.04 -0.03 0.07 | 0.01 0.00 | 2.67 2.66", "O2 | -0.80 -2.48 1.79 | -0.01 0.03 0.00 | 0.00 0.00 | -1.37 -1.37", "O4 | 1.33 -0.29 2.55 | -0.03 -0.02 0.03 | 0.00 0.00 | -1.34 -1.34", "O5 | -0.98 -2.48 -0.93 | -0.01 0.00 0.01 | 0.00 0.00 | -1.38 -1.38", "O6 | 1.89 -2.83 -0.90 | 0.00 -0.01 0.00 | 0.00 0.00 | -1.38 -1.39", "O7 | 2.00 -2.77 1.78 | 0.00 0.00 0.00 | 0.00 0.00 | -1.37 -1.37", "O8 | -0.75 2.67 1.71 | 0.01 0.10 0.07 | 0.02 0.00 | -1.39 -1.39", "O9 | 1.75 2.36 -0.87 | 0.08 0.04 -0.04 | 0.01 0.00 | -1.39 -1.39", "Hf2 | 0.76 3.67 0.50 | -0.01 -0.07 -0.03 | 0.02 0.00 | 2.77 2.77", "O11 | -3.81 -0.16 2.02 | -0.13 -0.14 0.14 | 0.00 0.00 | -1.41 -1.39"]}, "curves_in_HSE06": {"columns": "x | Q in u½Å | the cell's energy in eV above its own minimum, of N_O–Sr_Hf(0) | of N_O–Sr_Hf(-1). Brackets mark a point that the curve leaves out, as one charge's electrons are changing their state there or before it, and a dash one that wasn't obtained.", "points": ["-0.98 | -4.91 | 2.675 | 5.707", "-0.78 | -3.90 | 1.460 | 4.138", "-0.56 | -2.80 | 0.649 | 2.901", "0.00 | 0.00 | 0.000 | 1.072", "0.25 | 1.25 | 0.086 | 0.606", "0.50 | 2.49 | 0.315 | 0.278", "0.75 | 3.74 | 0.661 | 0.073", "1.00 | 4.98 | 1.119 | 0.000", "1.35 | 6.73 | 1.961 | 0.175", "1.64 | 8.16 | (2.786) | 0.636", "1.91 | 9.53 | – | 1.435", "2.18 | 10.87 | – | 2.637"]}, "host_crystal": {"primitive_cell_Å": ["0.0000 5.0511 0.0000", "-0.0077 0.0000 5.0781", "5.2654 0.0000 -0.0080"], "supercell_matrix": [[-2, 1, -1], [1, -2, -1], [-1, -2, 1]], "nearest_image_Å": 12.5, "means_over_directions_in_r²SCAN": {"optical_permittivity": 4.88, "static_permittivity": 23.6, "mean_longitudinal_optical_phonon_meV": 83}, "masses_of_one_band_and_valley_in_HSE06": {"electron": {"density_of_states": 1.8, "harmonic_mean": 1.8}, "hole": {"density_of_states": 2.5, "harmonic_mean": 1.7}}}, "notes_on_the_results": {"notes_with_values_in_HSE06_unless_they_name_another_method": ["This N_O–Sr_Hf(-1) lies 0.03 eV above the lowest that was found at that charge, which lies on site 4 of O's 4 kinds (2 Hf and 2 Zr at a mean 2.19 Å in the crystal). The level between the two charges' lowest states, which needs a change of site, is at 2.22 eV from the valence band's edge."]}, "run_times": ["HSE06 relaxation and search for lower electronic states in our DFT code, 3 runs (144 atoms): 28 to 33 s each on one H100.", "HSE06 in our DFT code: both charges' relaxations, the points of both curves, and the searches for lower electronic states (144 atoms): 243 s on one H100.", "HSE06 relaxation of the perfect supercell, and band edges in the primitive cell, in our DFT code (144 atoms): 24 s on one H200.", "HSE06 electron–phonon couplings with the band edges in our DFT code (144 atoms): 139 s on one H100.", "DD-r²SCAN in our DFT code: both charges' relaxations, the points of both curves, and the searches for lower electronic states (144 atoms): 293 s on one H100.", "DD-r²SCAN relaxation of the perfect supercell, and band edges in the primitive cell, in our DFT code (144 atoms): 24 s on one H200.", "HISS in our DFT code: both charges' relaxations, the points of both curves, and the searches for lower electronic states (144 atoms): 336 s on one H100.", "HISS relaxation of the perfect supercell, and band edges in the primitive cell, in our DFT code (144 atoms): 34 s on one H200.", "r²SCAN in our DFT code: both charges' relaxations, the points of both curves, and the searches for lower electronic states (144 atoms): 908 s on 32 vCPUs (Intel Xeon 6975P-C).", "r²SCAN relaxation of the perfect supercell, and band edges in the primitive cell, in our DFT code (144 atoms): 17 s on 32 vCPUs (AMD EPYC)."]}